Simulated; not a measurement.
{"formula": "Ta4ZnGaC2", "space_group": "P-6m2", "property": "relaxed structure and formation energy", "method": {"name": "r²SCAN", "program": "dft", "known_error": "On alloys and other crystals with few anions or none in our tests, it missed measured formation enthalpies by 0.05 eV per atom and volumes by 1.5% on average. Its competing phases and elements may have used any of our builds. Put on one zero, their energies agreed within 0.13 meV per atom in nine of ten, but about one magnetic run in fifty ended in another state."}, "notes": ["A learned potential took the relaxation's first steps, and DFT finished it. No distortion of lower symmetry was looked for, except any that an order of spins or orbitals brings, so the crystal may be unstable against one.", "The values with spin–orbit coupling rest on a further run, with no atom moved. All the others leave it out.", "The hull is built from a list of measured and predicted phases of these elements, in the same method. Most of those were relaxed by a learned potential and then loosely by DFT, which in a few left the potential's cell as it was.", "In our tests the cohesive energies of 22 transition metals missed by 0.4 eV per atom on average, and a compound carries its elements' errors in proportion.", "The states at the Fermi level are averaged over about 0.1 eV.", "A label such as Ta1 counts that element's sites, in the structure's order.", "Our list of phases has no other structure of this formula, so none was compared."], "structure": {"cell": {"a": 3.111, "c": 13.569}, "sites": [["Ta", "2g", 0, 0, 0.341], ["Ta", "2h", "1/3", "2/3", 0.1615], ["Zn", "1a", 0, 0, 0], ["Ga", "1d", "1/3", "2/3", 0.5], ["C", "2i", "2/3", "1/3", 0.2498]], "relaxed_in": "r²SCAN", "before_relaxation": {"source": "a calculated one from the Open Quantum Materials Database", "space_group": "P-6m2", "cell": {"a": 3.128, "c": 13.65}, "sites": [["Ta", "2g", 0, 0, 0.3401], ["Ta", "2h", "1/3", "2/3", 0.1613], ["Zn", "1a", 0, 0, 0], ["Ga", "1d", "1/3", "2/3", 0.5], ["C", "2i", "2/3", "1/3", 0.2493]]}}, "values": {"formation_energy_eV_per_atom": -0.511, "energy_above_hull_meV_per_atom": 44, "cohesive_energy_eV_per_atom": 6.93, "band_gap_eV": 0.0, "states_at_fermi_level_per_eV_per_atom": 0.32, "unenhanced_sommerfeld_coefficient_mJ_per_K2_per_mol_of_atoms": 0.75, "density_g_per_cm3": 12.89, "volume_Å3_per_atom": 14.22, "magnetic_order": "none", "formation_energy_with_spin_orbit_eV_per_atom": -0.515, "band_gap_with_spin_orbit_eV": 0.0, "states_at_fermi_level_with_spin_orbit_per_eV_per_atom": 0.35, "dimensions_of_bonding": 3, "is_polar": false, "nearest_neighbours_Å": {"Ta–C": 2.16, "Ta–Ga": 2.81, "Ta–Zn": 2.83}, "neighbours": {"Ta1": "3 C at 2.18 Å, 3 Ga at 2.81 Å and 9 Ta (3 at 3.03 and 6 at 3.11 Å)", "Ta2": "3 C at 2.16 Å, 3 Zn at 2.83 Å and 9 Ta (3 at 3.03 and 6 at 3.11 Å)", "Zn": "6 Ta at 2.83 Å and 6 Zn at 3.11 Å [anticuboctahedron]", "Ga": "6 Ta at 2.81 Å and 6 Ga at 3.11 Å [anticuboctahedron]", "C": "6 Ta (3 at 2.16 and 3 at 2.18 Å) [CTa₆ octahedron]"}, "lowest_mixture_of_other_formulas": [{"formula": "Ta2GaC", "space_group": "P6_3/mmc", "share_of_atoms": 0.333, "formation_energy_eV_per_atom": -0.577, "structure_is_from": "the Materials Project"}, {"formula": "Ta3Zn3C", "space_group": "Fd-3m", "share_of_atoms": 0.292, "formation_energy_eV_per_atom": -0.394, "structure_is_from": "Alexandria"}, {"formula": "Ta3GaC2", "space_group": "P6_3/mmc", "share_of_atoms": 0.25, "formation_energy_eV_per_atom": -0.64, "structure_is_by_analogy": true}, {"formula": "Ta2C", "space_group": "P-3m1", "share_of_atoms": 0.125, "formation_energy_eV_per_atom": -0.698, "structure_is_from": "the Materials Project"}], "energy_above_that_mixture_meV_per_atom": 44}, "notes_on_the_results": {"notes": ["Through its 3 C, each Ta shares edges with 3 Ta, and corners with 9 Ta (Ta–C–Ta 91 to 179°). That count leaves out Zn and Ga.", "The formation energy is relative to bcc Ta, hcp Zn, α-Ga and graphite.", "No lower state came from starting with parallel spins."]}, "run_times": {"relaxation_and_ground_state": ["The learned potential PET-MAD, first guess at the structure, which DFT may not use (8 atoms): 15 s on 4 vCPUs (AMD EPYC).", "r²SCAN single point, 5 runs (8 atoms): from 4 s (363 k-points, light settings) to 11 s (1,024 k-points) on 4 vCPUs (AMD EPYC), summing to 35 s.", "r²SCAN relaxation (8 atoms, 432 k-points, 5 steps): 10 s on 4 vCPUs (AMD EPYC).", "r²SCAN relaxation (8 atoms, 1,024 k-points, 3 steps): 8 s on 16 vCPUs (AMD EPYC).", "r²SCAN single point with band energies (8 atoms, 507 k-points, bands at 164 k-points): 15 s on 4 vCPUs (AMD EPYC).", "r²SCAN single point with density of states (8 atoms, 243 k-points, 1,944-point k-mesh for the density of states): 10 s on 4 vCPUs (AMD EPYC).", "r²SCAN+SOC single point with density of states (8 atoms, 243 k-points, 1,944-point k-mesh for the density of states): 21 s on 16 vCPUs (Intel Xeon).", "Together these used 13 vCPU-minutes."]}}